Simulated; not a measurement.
{"formula": "Pd2InSe3", "space_group": "P-3m1", "property": "optical response and colour of a metal", "method": {"name": "r²SCAN", "program": "dft", "known_error": "In our tests on 21 metals, its reflectance near 633 nm missed the measured one by 4 percentage points in the median, but by 19 to 28 in copper, TiN and AuAl₂, and in an earlier test by 38 in VN."}, "notes": ["The spectrum is that of independent particles, without local fields or spin–orbit coupling. The free electrons' damping isn't calculated, but taken as 0.1 eV. The transitions between bands are smeared by 0.1 eV, and their lifetimes, which would smooth peaks and dips, are left out.", "A reflectance is a flat surface's at normal incidence, and the colour is that of its mirror reflection in daylight. They and ε are means over polarisations. The film is free-standing and has that mean ε, and the sunlight is AM1.5G. The sphere is far smaller than the wavelength, and a value for a range is a mean over photon energy. The dip is the lowest clear local minimum from 390 to 750 nm, and its place is only rough.", "The lowest plasmon is taken as the first energy at which ε₁ rises through zero with an ε₂ under 2, or under 5 if that zero is sharp. The strongest peak of energy loss can lie far higher. Over 8 eV ε₁ often grazes zero, so the plasmon can be many eV wide, and another zero could have counted. Its energy hasn't been tested against measurement."], "values": {"unscreened_plasma_energy_of_free_electrons_eV": 3.04, "least_unscreened_plasma_energy_over_polarisations_eV": 2.59, "polarisation_of_plasmon_and_onset": "across c", "lowest_plasmon_eV": 16.94, "interband_onset_eV": null, "reflectance_percent": {"450 nm": 58, "550 nm": 53, "633 nm": 52, "650 nm": 52}, "permittivity_at_633_nm": {"ε1": 1.7, "ε2": 19}, "dip_in_reflectance": {"wavelength_nm": 630, "reflectance_percent": 52}, "interband_ε2": {"0.5 eV": 64, "0.75 eV": 41, "1 eV": 27, "1.25 eV": 23, "1.5 eV": 20, "2 eV": 19, "3 eV": 10, "5 eV": 5.9}, "colour_CIELAB": {"L*": 78, "a*": 0, "b*": -3, "C*": 3}, "sunlight_absorbed_by_an_opaque_piece_percent": 44, "daylight_through_a_10_nm_film_percent": 23, "width_of_hyperbolic_range_eV": 0.0, "absorption_of_a_small_sphere_in_water_um2_per_um3": {"400 to 700 nm": 17, "700 to 1350 nm": 6.1}, "mean_interband_ε2_from_800_to_2500_nm": 34}, "structure": {"cell": {"a": 7.504, "c": 5.211}, "sites": [["Pd", "1a", 0, 0, 0], ["Pd", "3e", 0.5, 0, 0], ["In", "2d", "1/3", "2/3", 0.3579], ["Se", "6i", 0.1723, 0.8277, 0.7534]], "relaxed_in": "r²SCAN", "starting_structure": "a calculated one, made by putting other elements into a structure from the Materials Project or the Crystallography Open Database and relaxing it with the learned potential PET-OMat"}, "ground_state": {"method": "r²SCAN", "program": "dft", "energy_above_hull_meV_per_atom": 54, "magnetic_order": "none"}, "notes_on_the_results": {"notes": ["The free electrons' plasma energy is 3.04 eV (3.2 across c and 2.6 along c). The plasmon is given for light polarised across c, where the crystal conducts best. That polarisation's ε₁ first rises through zero at 1.52 eV, but with an ε₂ of 19 that is too damped to count as a plasmon. The lowest zero that is sharp, or has little loss, is the plasmon at 16.94 eV.", "Up to 8 eV, the mean ε₂ of the transitions between bands has a local peak of 8.5 at 4.3 eV. For light polarised across c, the ε₂ of the transitions between bands is already over 1 at 0.3 eV, the lowest energy that is looked at, so no onset is given. A clear window, in which it stays under 1 just above the plasmon, is looked for only where the plasmon lies under 5 eV.", "At 633 nm, depending on the polarisation, it reflects 53% across c and 50% along c, a contrast of 3 points.", "Between 0.5 and 5 eV, a small sphere of it in water absorbs with its most prominent peak at 3.56 eV, where its cross-section for each volume is 55 μm² per μm³ and ε is −2.4 + 6.4i for the polarisation that absorbs most. By 5 eV that cross-section has risen further, to 80. The sphere's plasmon needs ε₁ near −3.5 and a small ε₂.", "From 3.68 eV to 4.30 eV, ε₁ is negative for one polarisation and positive for another, and that is the widest of several such stretches. But to count as hyperbolic it has to be larger in size than ε₂ in both, and no such range is 0.05 eV wide. Within that stretch it comes nearest at 3.77 eV, where ε is −0.90 + 6.9i across c and 0.91 + 7.0i along c."]}, "run_times": {"this_property": ["r²SCAN single point with independent-particle optics (12 atoms, 243 k-points, 191 bands, k·p interpolation between the k-points): 69 s on 4 vCPUs (AMD EPYC)."]}}